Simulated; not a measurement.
{"formula": "Eu2VO4(CO3)", "space_group": "P-1", "property": "magnetic ground state among collinear orders", "method": {"name": "r²SCAN", "program": "dft", "known_error": "On compounds whose moments are Eu's in our tests, it told rightly whether a magnet has a net moment or is an antiferromagnet in 40 of 65, gave a net moment to 25 of the 51 antiferromagnets, and gave moments to all 6 that have no magnetic order. Its competing phases and elements may have used any of our builds. Put on one zero, their energies agreed within 0.13 meV per atom in nine of ten, but about one magnetic run in fifty ended in another state."}, "notes": ["The moments are spins alone, and a site's is that within a sphere whose radius is about 0.4 of its atom's shortest bond.", "A label such as Eu1 counts that element's sites, in the structure's order.", "The polarisation is averaged over about 0.1 eV.", "r²SCAN can make the volume of a compound of divalent Eu 5% too small. It also binds trivalent Eu too weakly, by about 0.6 eV for each Eu atom beyond its usual error, in our test against measurement.", "r²SCAN can choose the wrong magnetic order in a metal."], "caution": "Some of these results are doubtful; see the notes after them.", "values": {"magnetic_order": "ferromagnetic", "kind_of_order_is_decided_in_this_method": false, "net_moment_μB_per_formula_unit": 13.0, "magnetisation_T": 1.07, "site_moments_μB": {"Eu1": 6.37, "Eu2": 6.33}, "spin_polarisation_at_fermi_level_percent": 100, "whole_band_gap_of_the_insulating_spin_eV": 3.23, "list_of_orders": [{"order": "parallel spins", "energy_meV_per_magnetic_atom": 0}, {"order": "spins opposed in all of the Eu2–Eu2 pairs at 3.67 Å, none of the Eu1–Eu2 pairs at 3.96 Å and none at 4.00 Å", "energy_meV_per_magnetic_atom": 1.6}, {"order": "spins opposed in all of the Eu2–Eu2 pairs at 3.67 Å, none of the Eu1–Eu2 pairs at 3.96 Å and all at 4.00 Å", "energy_meV_per_magnetic_atom": 1.8}]}, "structure": {"cell": {"a": 6.721, "b": 6.761, "c": 7.046, "alpha": 94.32, "beta": 117.33, "gamma": 91.92}, "sites": [["Eu", "2i", 0.198, 0.372, 0.2958], ["Eu", "2i", 0.2515, 0.105, 0.7972], ["V", "2i", 0.2525, 0.8539, 0.2759], ["C", "2i", 0.3295, 0.5981, 0.7701], ["O", "2i", -0.0127, 0.2864, 0.9028], ["O", "2i", 0.1573, 0.0296, 0.4015], ["O", "2i", 0.1954, 0.7309, 0.7643], ["O", "2i", 0.241, 0.4255, 0.663], ["O", "2i", 0.3802, 0.9718, 0.1516], ["O", "2i", 0.4154, 0.6941, 0.4425], ["O", "2i", 0.4575, 0.3673, 0.1246]], "relaxed_in": "r²SCAN", "starting_structure": "a guess, made by putting other elements into another crystal's structure, and relaxing or resizing it with learned potentials"}, "ground_state": {"method": "r²SCAN", "program": "dft", "energy_above_hull_meV_per_atom": 0}, "notes_on_the_results": {"notes": ["By their coarse meshes of k-points, the list's energies can be several meV off.", "Its Eu has a moment of about 6 μB, which marks it as trivalent, or nearly so. The real trivalent ion has no moment in its ground state, since its orbital moment, which is left out here, cancels its spin. r²SCAN also puts its one empty majority-spin 4f level at or just above the Fermi level, which closes any real gap or makes it far too narrow.", "The magnetic order is undecided, since the lowest states are too close to rank with confidence. One of them has opposed spins and no net moment, and the values are for another.", "This is the lowest state found from 15 collinear starts. The list's distances and energies, per Eu, are from rougher runs with fewer k-points, on the structure relaxed from parallel spins. With the full k-points, and relaxed only where that promised a gain, the best other state lies 1.6 meV per Eu higher. The list leaves out further states, from +2.4 up.", "The ground state's Fermi level lies less than 0.1 eV above a gap of about 0.4 eV, with 2 electrons between them for every 22 atoms, and less than 0.1 eV below a gap of about 1.3 eV, with 2 holes between them for every 22 atoms. It is a half-metal, with its gap in the minority spin. r²SCAN puts europium's filled 4f states too high, which often closes a gap, and then makes its magnetic order and spin polarisation unreliable. In that functional the crystal's electrons nearly fill whole bands, so the real one may well be a semiconductor."]}}